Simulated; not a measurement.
{"formula": "Be2Ge2As3P", "space_group": "C2", "property": "elastic stiffness", "method": {"name": "r²SCAN, from the stresses under strains of about 1% with the atoms relaxed, at 0 K", "program": "dft", "known_error": "In our tests of r²SCAN on semiconductors and insulators without moments, the bulk modulus was typically 6% from the measured one (167 crystals), and the shear modulus 4%, mostly too high (57)."}, "notes": ["The constants are the independent ones, in Voigt's notation, with x along a and y in the plane of a and b.", "The first three moduli are a polycrystal's, as Hill's means of Reuss's and Voigt's bounds, and they give the sound speeds and the Debye temperature. The hydrostatic bulk modulus is a single crystal's, in the limit of zero pressure. The minimum conductivity is Cahill's estimate of what vibrations alone would carry in the same solid fully disordered, at high temperature, and isn't the crystal's.", "An elastically stable crystal can still have unstable vibrations."], "structure": {"cell": {"a": 11.985, "b": 5.35, "c": 5.342, "beta": 116.46}, "sites": [["Be", "4c", 0.1216, 0, 0.863], ["Ge", "4c", 0.1236, 0.4865, 0.379], ["As", "2a", 0, 0.7696, 0], ["As", "4c", 0.2501, 0.2428, 0.2199], ["P", "2b", 0, 0.2192, 0.5]], "relaxed_in": "r²SCAN", "starting_structure": "a calculated one from the Open Quantum Materials Database"}, "values": {"bulk_modulus_GPa": 80.3, "shear_modulus_GPa": 61.3, "young_modulus_GPa": 147, "poisson_ratio": 0.2, "elastically_stable": true, "elastic_constants_GPa": {"C11": 161, "C12": 48.8, "C13": 31.8, "C22": 141, "C23": 50.5, "C33": 158, "C44": 74.9, "C55": 56.6, "C66": 73.9, "C15": -12.9, "C25": -0.4, "C35": 13.7, "C46": -0.1}, "density_g_per_cm3": 4.54, "hydrostatic_bulk_modulus_GPa": 80.3, "bulk_modulus_bounds_GPa": [80.3, 80.3], "shear_modulus_bounds_GPa": [59.7, 63.0], "universal_anisotropy_index": 0.28, "bulk_over_shear_modulus": 1.31, "young_moduli_along_x_y_z_GPa": [139, 115, 135], "linear_compressibilities_along_x_y_z_per_TPa": [4.11, 4.19, 4.16], "longitudinal_sound_speed_km_per_s": 5.98, "transverse_sound_speed_km_per_s": 3.68, "mean_sound_speed_km_per_s": 4.06, "debye_temperature_K": 451, "minimum_lattice_thermal_conductivity_W_per_m_K": 1.0}, "ground_state": {"method": "r²SCAN", "program": "dft", "energy_above_hull_meV_per_atom": 3, "magnetic_order": "none"}, "notes_on_the_results": {"notes": ["The remaining notes are on the crystal's structure and ground state.", "At its size, the gap in r²SCAN is typically 20 to 40% too narrow, by our tests, and can be under half the real one."]}, "run_times": {"this_property": ["r²SCAN relaxation in a fixed cell for the elastic constants, 8 runs (8 atoms, 320 k-points): from 20 s to 53 s (both of those: 4 steps) on 16 vCPUs, summing to 4.9 min."]}}